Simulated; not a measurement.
{"formula": "LiCoN", "space_group": "Pnma", "property": "orbital make-up of the electronic states", "method": {"name": "r²SCAN, with Löwdin's projections of the states", "program": "our DFT code", "known_error": "In our tests on 61 crystals, our DFT code and VASP agreed within 0.05 eV on a centre and 1 point on a share nine times in ten, but another choice of orbitals often changes a share by 10 to 60% of itself, and typically moves a centre by 0.1 eV, or by 0.3 for an early metal's d and 0.7 for a metal's p."}, "notes": ["Our DFT code projects the states on free atoms' orbitals, made orthogonal by Löwdin's method, and our own script averages over energy, so counts and shares are approximate.", "A shell's centre is the mean energy of the middle 80% of its filled states, over all its element's atoms, and its marks are the means around their 10% and 90% points. Its count includes its share of the bonds, so a formally empty shell has one too.", "What a shell has below the lowest energy that is counted, as in the 2s bands of N, O and F, is left out, so its count can be short.", "Energies are from the valence-band top, and states are counted down to −12 eV. A shell may have gaps between its marks, so its centre is a mean and needn't be a level. Weight in a distant band can pull a mark far out, and the centre too.", "The shares of the highest filled and the lowest empty state are means over any states that are degenerate with them. Those within 0.3 eV can differ, since a flatter band nearby can outweigh that state.", "The rest of the states lies in shells that aren't named, such as most elements' outer s, or in no orbital, as between the atoms. Most metals' empty p shells aren't projected on, so their neighbours' counts and shares take in part of that weight.", "The remaining notes are on the crystal's structure and ground state.", "r²SCAN can choose the wrong magnetic order, or give one to a crystal that really has none.", "r²SCAN puts the magnetic metals Cr, Fe and Co too low in energy beside many of their compounds, so this crystal's energy above the hull may be too high."], "caution": "The crystal's structure or ground state is in some doubt; see the notes after the results.", "structure": {"cell": {"a": 9.968, "b": 2.849, "c": 4.255}, "sites": [["Li", "4c", 0.0515, 0.25, 0.202], ["Co", "4c", 0.2181, 0.25, 0.7335], ["N", "4c", 0.358, 0.25, 0.439]], "relaxed_in": "r²SCAN", "starting_structure": "a calculated one from the Materials Project"}, "values": {"filled_shells": {"Co 3d": {"electrons_per_atom": 7.5, "centre_eV": -2.64, "lower_mark_eV": -5.8, "upper_mark_eV": -0.6}, "N 2p": {"electrons_per_atom": 4.4, "centre_eV": -4.88, "lower_mark_eV": -6.5, "upper_mark_eV": -1.4}}, "shares_within_0.3_eV_of_the_valence_band_top_percent": {"Co 3d": 65, "N 2p": 25, "the rest": 10}, "shares_within_0.3_eV_of_the_conduction_band_bottom_percent": {"Co 3d": 71, "N 2p": 17, "the rest": 12}, "shares_of_the_highest_filled_state_percent": {"Co 3d": 64, "N 2p": 26, "the rest": 9}, "shares_of_the_lowest_empty_state_percent": {"Co 3d": 63, "N 2p": 13, "the rest": 24}}, "ground_state": {"method": "r²SCAN", "program": "our DFT code", "energy_above_hull_meV_per_atom": 14, "magnetic_order": "antiferromagnetic"}, "notes_on_the_results": {"notes": ["The remaining notes are on the crystal's structure and ground state.", "In its magnetic order, a distortion strains the crystal by up to 0.5% and shifts atoms by up to 0.02 Å, which is averaged out in the structure that is given.", "Calculated moments can open a gap as narrow as this crystal's in one that is really a metal, as r²SCAN's do in TaSe₂, though a real gap may also be wider."]}, "run_times": {"this_property": ["Our DFT code, r²SCAN single point with density of states (24 atoms, 105 k-points, 780-point k-mesh for the density of states, spin-polarised): 2.5 min on 16 vCPUs (Intel Xeon)."]}}